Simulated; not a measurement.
{"formula": "Ag3PS4", "space_group": "Pmn2_1", "property": "surface energy and band edges", "of": {"face": "(1 1 0)", "termination": "Ag, with AgS2 at 0.39 Å beneath it as cut"}, "method": {"name": "r²SCAN on a slab, with HSE06 for the band edges that are marked so", "program": "dft", "known_error": "In our tests on ten faces, ionisation energies were on average 0.4 eV off in HSE06 and 0.8 in r²SCAN, and up to 1.1 and 1.7 too low (MgO), and seven faces' affinities 0.3 and 0.4 eV off on average, and up to 0.9 and 1.2; the surface energy is untested."}, "notes": ["The cut breaks 8.9 Ag–S (2.51 to 2.59 Å) bonds per nm², for the two new faces together.", "The slab is bare and stoichiometric. A learned potential (PET-OMat) chose its cut and starting positions, from which r²SCAN relaxed it, with its middle held. A reconstruction may have been missed.", "The remaining notes are on the crystal's structure and ground state.", "r²SCAN puts Cu's and Ag's filled d levels too high, so such a compound's gap is typically 0.6 to 1.1 eV too narrow, and can close."], "structure": {"cell": {"a": 7.638, "b": 6.907, "c": 6.51}, "sites": [["Ag", "2a", 0, 0.1479, 0], ["Ag", "4b", 0.2234, 0.2996, 0.4452], ["P", "2a", 0, 0.8054, 0.4688], ["S", "2a", 0, 0.0763, 0.6011], ["S", "2a", 0, 0.8084, 0.1543], ["S", "4b", 0.2202, 0.6568, 0.567]], "relaxed_in": "r²SCAN", "starting_structure": "a measured one from the Crystallography Open Database", "slab": {"atoms": 48, "thickness_A": 15.4, "surface_cell": {"a": 6.51, "b": 10.3, "gamma": 90.0}}}, "values": {"surface_energy_J_per_m2": 0.2, "ionisation_energy_eV": 5.48, "electron_affinity_eV": 3.95, "ionisation_energy_hse06_eV": 5.92, "electron_affinity_hse06_eV": 3.68, "gap_at_face_eV": 1.52, "tensile_surface_stress_averaged_over_directions_N_per_m": -0.6, "outer_atoms_move_out_from_slab_middle_A": {"Ag": -0.72}}, "ground_state": {"method": "r²SCAN", "program": "dft", "energy_above_hull_meV_per_atom": 0, "magnetic_order": "none"}, "run_times": {"this_property": ["The learned potential PET-OMat, screening and relaxations of candidate slabs, 3 runs (at most 128 atoms): from 58 s (1 face) to 8.3 min (13 faces) on 16 vCPUs, summing to 10 min.", "r²SCAN relaxation in a fixed cell, 6 runs (cell with vacuum): from 57 s (32 atoms, 9 k-points, 3 steps) to 4.3 min (48 atoms, 9 k-points, 6 steps) on 16 vCPUs, summing to 15 min.", "r²SCAN single point, 8 runs: from 11 s (16 atoms, 48 k-points) to 53 s (32 atoms, 8 k-points, cell with vacuum) on 4 vCPUs (AMD EPYC), summing to 3.2 min.", "r²SCAN single point, 4 runs (cell with vacuum): from 41 s (48 atoms, 8 k-points) to 97 s (48 atoms, 12 k-points) on 16 vCPUs, summing to 4.2 min.", "r²SCAN single point with band energies, 3 runs (48 atoms, cell with vacuum): from 2.1 min (12 k-points, bands at 16 k-points) to 3.9 min (8 k-points, bands at 14 k-points) on 16 vCPUs, summing to 8.9 min.", "r²SCAN single point with band energies, 2 runs (16 atoms, bands at 1 k-point): 10 s (24 k-points) and 11 s (36 k-points) on 4 vCPUs (AMD EPYC).", "HSE06 single point, 4 runs: from 2.0 min (16 atoms, 36 k-points) to 7.9 min (32 atoms, 4 k-points, cell with vacuum) on 16 vCPUs, summing to 24 min.", "Together these used 17 vCPU-hours.", "These runs were for 3 cuts of its faces together."]}}